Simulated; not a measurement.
{"formula": "C8H6AgN3O2", "space_group": "P2_1/c", "property": "refractive index and optical absorption", "method": {"name": "r²SCAN+rVV10 by independent particles, moved to HSE06's gap, without excitons, local fields, phonons or spin–orbit coupling", "program": "dft", "known_error": "In our tests on 54 crystals with direct gaps over 1.2 eV, it missed the refractive index measured below the gap by 3% on average, while Abbe numbers were about a quarter too high, and absorption near the edge was often only half the measured."}, "notes": ["Local fields would lower the index and the absorption most for light polarised perpendicular to its layers. In our tests on four layered semiconductors, that index less the one within the layers was 0.2 to 0.6 too high, so a large birefringence may be half the real one, and a small one many times too small or of the wrong sign.", "The onsets share the error of HSE06's gap. In our tests on 80 compounds of Cu or Ag, HSE06 missed the measured gap by 0.35 eV on average, and was usually too narrow.", "The remaining notes are on the crystal's structure and ground state.", "r²SCAN+rVV10 puts Cu's and Ag's filled d levels too high, so such a compound's gap is typically 0.6 to 1.1 eV too narrow, and can close."], "structure": {"cell": {"a": 13.691, "b": 4.366, "c": 16.233, "beta": 124}, "sites": [["Ag", "4e", 0.1277, 0.1883, 0.3435], ["C", "4e", 0.1202, 0.6325, 0.1212], ["C", "4e", 0.1584, 0.6595, 0.7103], ["C", "4e", 0.2764, 0.6544, 0.0842], ["C", "4e", 0.2821, 0.674, 0.514], ["C", "4e", 0.3675, 0.0372, 0.6531], ["C", "4e", 0.3816, 0.683, 0.5103], ["C", "4e", 0.4663, 0.0381, 0.6501], ["C", "4e", 0.4738, 0.6371, 0.0808], ["O", "4e", 0.0966, 0.6936, 0.7464], ["O", "4e", 0.2414, 0.0207, 0.2408], ["N", "4e", 0.1129, 0.5721, 0.492], ["N", "4e", 0.1692, 0.7249, 0.0661], ["N", "4e", 0.1794, 0.5113, 0.4597], ["H", "4e", 0.0247, 0.6393, 0.0713], ["H", "4e", 0.1491, 0.101, 0.648], ["H", "4e", 0.3605, 0.1751, 0.7051], ["H", "4e", 0.3851, 0.5528, 0.4551], ["H", "4e", 0.445, 0.1244, 0.4157], ["H", "4e", 0.4584, 0.6764, 0.7974]], "relaxed_in": "r²SCAN+rVV10", "starting_structure": "a measured one from the Crystallography Open Database"}, "values": {"refractive_index_at_long_wavelengths": 1.83, "electronic_permittivity": 3.35, "refractive_index_at_589_nm": 1.88, "refractive_index_at_589_nm_by_polarisation": {"along b": 1.77, "perpendicular to the ab plane": 1.82, "along a": 2.03}, "birefringence_at_long_wavelengths": 0.233, "birefringence_at_589_nm": 0.26, "abbe_number": 23, "onset_of_direct_absorption_at_1_per_μm_eV": 3.76, "onset_above_band_gap_eV": 0.12, "onset_of_direct_absorption_at_10_per_μm_eV": 4.46, "direct_absorption_at_589_nm_per_μm": 0, "efficiency_of_an_ideal_solar_cell_0.5_μm_thick_by_direct_absorption_percent": 0.4}, "ground_state": {"method": "r²SCAN+rVV10", "program": "dft", "energy_above_hull_meV_per_atom": 289, "magnetic_order": "none"}, "notes_on_the_results": {"notes": ["Every transition is moved up by 1.13 eV, which makes the least direct gap 3.64 eV, as in HSE06. That is also its band gap.", "The transition across r²SCAN+rVV10's least direct gap, at Γ, is forbidden or nearly so: its Kane energy 2|p|²/m is under 0.01 eV. The first transition at that point whose mean Kane energy is 1 eV or more lies 0.88 eV higher.", "Some polarisation reaches 1 per μm at 3.72 eV, and at 4.14 eV all of them do, a spread of 0.41 eV. The first polarisation lies at 18° from c and the last at 60° from a, 83° apart. In between, the strongest absorption falls back to 1.5 per μm, at 3.98 eV.", "Up to 11 eV, the mean ε₂, smoothed by 0.1 eV, has 5 peaks, of which the lowest in energy and the most prominent are 2.5 at 4.8 eV, 3.9 at 5.4 eV, 2.8 at 6.7 eV and 1.9 at 8.8 eV.", "The remaining notes are on the crystal's structure and ground state.", "Its volume ends 6% smaller than in the measured structure from which it began. The calculation leaves out thermal and zero-point expansion."]}, "run_times": {"this_property": ["HSE06 single point with band energies (80 atoms, 15 k-points, bands at 7 k-points): 58 s on 32 vCPUs (AMD EPYC).", "r²SCAN+rVV10 single point with independent-particle optics (80 atoms, 24 k-points, 12-point k-mesh for the optics, 362 bands, k·p interpolation between the k-points): 59 s on 16 vCPUs (AMD EPYC).", "r²SCAN+rVV10 single point with independent-particle optics (80 atoms, 24 k-points, 1 k-point for the optics, 112 empty bands): 44 s on 16 vCPUs (AMD EPYC).", "Together these used 58 vCPU-minutes."]}}